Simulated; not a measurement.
{"formula": "RbAuUTe3", "space_group": "Cmcm", "property": "orbital make-up of the electronic states", "method": {"name": "r²SCAN+rVV10, with Löwdin's projections of the states", "program": "our DFT code", "known_error": "In our tests on 61 crystals, our DFT code and VASP agreed within 0.05 eV on a centre and 1 point on a share nine times in ten, but another choice of orbitals often changes a share by 10 to 60% of itself, and typically moves a centre by 0.1 eV, or by 0.3 for an early metal's d and 0.7 for a metal's p."}, "notes": ["Our DFT code projects the states on free atoms' orbitals, made orthogonal by Löwdin's method, and our own script averages over energy, so counts and shares are approximate.", "A shell's centre is the mean energy of the middle 80% of its filled states, over all its element's atoms, and its marks are the means around their 10% and 90% points. Its count includes its share of the bonds, so a formally empty shell has one too.", "Energies are from the valence-band top, and states are counted down to −12 eV, or −17 for Rb 4p, U 6d, Te 5s and Te 5p. A shell may have gaps between its marks, so its centre is a mean and needn't be a level. Weight in a distant band can pull a mark far out, and the centre too.", "In reality the 5f states of U are much changed by spin–orbit coupling and by correlation, which are left out, so their figures are only a rough guide.", "The shares of the highest filled and the lowest empty state are means over any states that are degenerate with them. Those within 0.3 eV can differ, since a flatter band nearby can outweigh that state.", "The rest of the states lies in shells that aren't named, such as most elements' outer s, or in no orbital, as between the atoms. Most metals' empty p shells aren't projected on, so their neighbours' counts and shares take in part of that weight.", "The d shell of U is wide enough to take in part of the neighbours' states, so its weight in the filled states can be too high.", "These states are calculated without spin–orbit coupling, which would split Au 5d, Rb 4p and Te 5p, and could mix or swap the make-up of the band edges.", "The remaining notes are on the crystal's structure and ground state.", "A partly filled 5f shell has several states in r²SCAN, and a calculation can end in one that is up to 0.1 eV per atom above the lowest, with another gap and another ranking of the magnetic orders.", "The ground state's moments on uranium are the spins alone, without the orbital moments that spin–orbit coupling brings. The real moments on uranium, and their order, may be quite different, or they may vanish.", "Without spin–orbit coupling, a narrow gap in r²SCAN+rVV10 of a compound of Sb, Te, Hg or Tl can be too wide as well as too narrow.", "With spin–orbit coupling a gap in r²SCAN+rVV10 is usually too narrow, so it needn't be nearer the real one than the gap without.", "r²SCAN+rVV10 can choose the wrong magnetic order, or give one to a crystal that really has none."], "caution": "The crystal's structure or ground state is in some doubt; see the notes after the results.", "structure": {"cell": {"a": 4.383, "b": 16.024, "c": 11.392}, "sites": [["Rb", "4c", 0, 0.2474, 0.25], ["Au", "4c", 0, 0.538, 0.25], ["U", "4a", 0, 0, 0], ["Te", "4c", 0, 0.9299, 0.25], ["Te", "8f", 0, 0.3678, 0.5498]], "relaxed_in": "r²SCAN+rVV10", "starting_structure": "a calculated one from the Materials Project"}, "values": {"filled_shells": {"Rb 4p": {"electrons_per_atom": 6.0, "centre_eV": -11.39, "lower_mark_eV": -11.7, "upper_mark_eV": -10.9}, "Au 5d": {"electrons_per_atom": 9.7, "centre_eV": -4.13, "lower_mark_eV": -4.8, "upper_mark_eV": -1.8}, "U 6d": {"electrons_per_atom": 2.5, "centre_eV": null, "lower_mark_eV": null, "upper_mark_eV": -1.2}, "U 5f": {"electrons_per_atom": 3.0, "centre_eV": -0.6, "lower_mark_eV": -1.8, "upper_mark_eV": -0.2}, "Te 5s": {"electrons_per_atom": 1.7, "centre_eV": -10.84, "lower_mark_eV": -11.6, "upper_mark_eV": -8.2}, "Te 5p": {"electrons_per_atom": 4.5, "centre_eV": -2.28, "lower_mark_eV": -4.6, "upper_mark_eV": -0.7}}, "shares_within_0.3_eV_of_the_valence_band_top_percent": {"U 5f": 74, "Te 5p": 21, "Au 5d": 3, "U 6d": 1, "the rest": 2}, "shares_within_0.3_eV_of_the_conduction_band_bottom_percent": {"U 5f": 81, "Te 5p": 10, "U 6d": 5, "Au 5d": 2, "the rest": 2}, "shares_of_the_highest_filled_state_percent": {"Te 5p": 46, "U 5f": 45, "Au 5d": 8, "the rest": 1}, "shares_of_the_lowest_empty_state_percent": {"U 5f": 81, "Te 5p": 10, "U 6d": 4, "Au 5d": 3, "the rest": 1}}, "ground_state": {"method": "r²SCAN+rVV10", "program": "our DFT code", "energy_above_hull_meV_per_atom": 0, "magnetic_order": "antiferromagnetic", "kind_of_order_is_decided_in_this_method": false}, "notes_on_the_results": {"notes": ["Part of U 6d lies far down, among the s bands, which pull its lower mark down to −10.4 eV, and can pull its centre too, which comes out at −3.39 eV, so neither is given as a value.", "The highest energy at which Rb 4p holds most of the states is −11.17 eV, with no empty range between that and the next filled states.", "The remaining notes are on the crystal's structure and ground state.", "The magnetic order is undecided, since the lowest states are too close to rank with confidence."]}, "run_times": {"this_property": ["Our DFT code, r²SCAN+rVV10 single point with density of states (24 atoms, 63 k-points, 260-point k-mesh for the density of states, spin-polarised): 12 min on 32 vCPUs (AMD EPYC)."]}}